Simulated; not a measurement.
{"formula": "Ag", "space_group": "P6_3/mmc", "property": "Seebeck coefficient against doping and temperature", "of": {"carriers": "holes"}, "method": {"name": "Boltzmann equation at a constant relaxation time, on HSE06's bands with spin–orbit coupling, as our own script fitted them to its levels and r²SCAN's", "program": "The DFT code and BoltzTraP2 26.3.1", "known_error": "In our tests on five undoped semimetals at 300 K, it had the wrong sign in two, and missed the measured coefficients by 8 to 79 μV/K, while it gave another, Fe₂VAl, a false gap of about 1 eV. In later tests with the DFT code on ScAs and WSi₂, whose bands overlap by over 1 eV, it had the right signs, and missed their small coefficients by up to 7 μV/K. Our only test on a doped crystal whose bands overlap by over 0.1 eV in r²SCAN was Cu₃SbSe₄, which is really a semiconductor, and there it missed measured coefficients by up to 370 μV/K."}, "notes": ["Each mass is that of one parabolic band with as many holes and the same conductivity or Seebeck coefficient. Those are of the holes alone, and count the undoped crystal's own among them. The Seebeck mass is null where no such band was found.", "The values without an axis are for grains of all orientations side by side.", "While one sign of carrier conducts, the coefficient depends on how the relaxation time changes with energy, and not on its length. The second set of values has scattering in proportion to the density of states, which in doped crystals missed measurements by more, nearly always falling short, and sometimes had the wrong sign. Among undoped semimetals it had the measured sign in CoSi, NbP, NbAs, TaAs and ScAs, but on r²SCAN's bands not in Fe₂VAl.", "Doping only moves the Fermi level in the static crystal's bands, which is crude at 10²¹ per cm³. Phonon drag and polarons are left out, and whether the crystal can be so doped or so heated isn't calculated."], "caution": "Some of these results are doubtful; see the notes after them.", "structure": {"cell": {"a": 2.9, "c": 9.504}, "sites": [["Ag", "2a", 0, 0, 0], ["Ag", "2c", "1/3", "2/3", 0.25]], "relaxed_in": "r²SCAN", "starting_structure": "a calculated one from the Materials Project"}, "values": {"seebeck_coefficient_microvolt_per_K": null}, "ground_state": {"method": "r²SCAN", "program": "dft", "energy_above_hull_meV_per_atom": 0, "magnetic_order": "none"}, "notes_on_the_results": {"notes": ["The fit to HSE06's levels misses by more than our check allows. The interpolation misses further points by about 30 meV, which is more than our check allows. So the figures are only a guide, and aren't counted as this crystal's values.", "The bands are r²SCAN's, corrected by a fit to HSE06's own levels at 51 k-points. Near the edges the fit misses a point that is left out of it by about 44 meV, on average.", "The bands have an overlap of 7.87 eV, against an overlap of 6.84 eV in r²SCAN with spin–orbit coupling. A narrow gap or an overlap can change much with the method, and these results with it. HSE06 was made self-consistent on a thin k-mesh, which can widen a narrow gap by about 0.05 eV.", "Within 0.3 eV of their top, the valence bands have maxima at a point near k = (0.31, 0.31, 0) (6 valleys). Here k is in the reciprocal axes of the conventional cell. Valleys with a barrier of under 15 meV between them count as one.", "BoltzTraP2 interpolated the bands from 800 k-points that symmetry leaves distinct, and misses further points in and around the overlap by about 30 meV.", "If the real crystal has a gap, even HSE06 may leave it too narrow or closed, since the structure was relaxed without one, which can move the bonds that set it.", "The undoped crystal's own electrons and holes change the coefficient by 10 μV/K or more up to 10²⁰ per cm³ at 300 K, up to 10²¹ at 600 K and up to 10²¹ at 900 K, and the second set's often at heavier doping and lower temperature too. Those values, of which some even have their sign reversed, hang on the overlap, and on giving electrons and holes the same relaxation time.", "The undoped values hang on the overlap, and the coefficient above all on the assumption that electrons and holes have the same relaxation time. At 900 K the two sets disagree even in its sign, so the bands alone don't settle it.", "The highest power factor is sought among the dopings of 10¹⁷ to 10²¹ per cm³ that give the coefficient the carriers' own sign, and leave the Fermi level within 0.5 eV of the overlap. At 600 and 900 K there is no such doping. At 300 K its coefficient is under 100 μV/K in size, so the carriers' own conduction of heat would leave a poor thermoelectric."]}, "run_times": {"this_property": ["r²SCAN+SOC single point with band energies, 8 runs (4 atoms, 980 k-points): from 7 s (bands at 55 k-points) to 14 s (bands at 125 k-points) on 16 vCPUs, summing to 89 s.", "r²SCAN+SOC single point with band energies, 3 runs (4 atoms, 980 k-points): from 15 s (bands at 31 k-points) to 17 s (bands at 14 k-points) on 4 vCPUs (AMD EPYC), summing to 49 s.", "Gaussian-process model of a hybrid's correction to the bands, 3 runs: 1 to 3 s each on 4 vCPUs (Intel Xeon), summing to 6 s.", "HSE06+SOC single point with band energies, 2 runs (4 atoms, 72 k-points, light settings): 87 s (bands at 12 k-points) and 3.4 min (bands at 25 k-points) on 16 vCPUs (AMD EPYC).", "BoltzTraP2, band interpolation and Boltzmann transport (4 atoms, 20 bands, 800 irreducible k-points): 82 s on 4 vCPUs (Intel Xeon).", "BoltzTraP2, band interpolation and search for valleys (4 atoms, 20 bands, 800 irreducible k-points): 52 s on 4 vCPUs (Intel Xeon).", "Together these used 1.9 vCPU-hours."]}}